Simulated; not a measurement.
{"formula": "CaIr3Ga4", "space_group": "P4/mmm", "property": "Mössbauer parameters", "of": {"nucleus": "193Ir"}, "method": {"name": "r²SCAN", "program": "dft", "known_error": "These runs use's own PAW data, which differ from the ground state's."}, "notes": ["Spin–orbit coupling is left out, which can move the gradients at and beside Ir. In our tests it moved some heavy elements' by next to nothing, and Bi's in Bi₂Se₃ by over half."], "values": {"sites": {"Ir1": {"isomer_shift_mm_per_s": 1.14, "quadrupole_splitting_mm_per_s": 0.25, "Vzz_1e21_V_per_m2": 1.62, "asymmetry": 0, "Vzz_axis": "along c"}, "Ir2": {"isomer_shift_mm_per_s": 1.38, "quadrupole_splitting_mm_per_s": -0.06, "Vzz_1e21_V_per_m2": -0.41, "asymmetry": 0, "Vzz_axis": "along c (towards a neighbouring Ir)"}}, "mean_isomer_shift_mm_per_s": 1.3}, "structure": {"cell": {"a": 4.167, "c": 8.225}, "sites": [["Ca", "1a", 0, 0, 0], ["Ir", "1b", 0, 0, 0.5], ["Ir", "2h", 0.5, 0.5, 0.1495], ["Ga", "4i", 0, 0.5, 0.3226]], "relaxed_in": "r²SCAN", "starting_structure": "a calculated one from the Alexandria database"}, "ground_state": {"method": "r²SCAN", "program": "dft", "energy_above_hull_meV_per_atom": 72, "magnetic_order": "none"}, "notes_on_the_results": {"notes": ["The parameters are for atoms at rest. Velocities are for the γ ray of 73 keV. The splitting has the sign of eQVzz, for the ground level's tabulated quadrupole moment Q of +751 mb (Stone, IAEA, INDC(NDS)-0833, 2021). A site's number counts its element's sites in the structure's order.", "By Löwdin's projections in the DFT code, Ir1's d orbitals hold 8.21 electrons, and dxy + dx²−y² − (dxz + dyz)/2 − dz² is −0.02, with z along the axis of Vzz; Ir2's d orbitals hold 8.15 electrons, and dxy + dx²−y² − (dxz + dyz)/2 − dz² is +0.19, with z along the axis of Vzz. These counts move charge from anions to cations, so they compare only between sites with like neighbours, and to about 0.03 electron. A positive imbalance makes Vzz more positive, but uneven p orbitals, which aren't counted, often outweigh it.", "The isomer shift is against Ir metal, from the density at the nucleus by a straight line that is fitted to the measured shifts of 7 sites. So few sites make the known error itself unsure, and five of them are complex ions, which we calculated in salts of our own choice."]}, "run_times": {"this_property": ["r²SCAN single point with electric field gradients (8 atoms, 2,744 k-points): 54 s on 4 vCPUs (Intel Xeon).", "r²SCAN single point with electric field gradients on a coarser k-mesh as a check (8 atoms, 1,280 k-points): 43 s on 4 vCPUs (Intel Xeon).", "r²SCAN single point (8 atoms, 576 k-points): 24 s on 4 vCPUs (AMD EPYC).", "Together these used 8.1 vCPU-minutes."]}}